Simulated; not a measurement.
{"step": "NH3* + O* → NH2* + OH*", "face": "Mo₅Si₃(110)", "about": "Part of a network of reactions for the thermal atomic layer deposition of Mo5Si3 on itself. The slab was cut from the crystal at rev-vdW-DF2's lattice (a = 9.661, c = 4.905 Å), and is 6.8 Å thick, with its lowest 39% of atoms held and Si outermost. In rev-vdW-DF2 it had the lowest surface energy of 18 endings of 3 low-index faces that aren't polar, each in its smallest cell, at chemical potentials midway between those of the film's equilibria with its two neighbouring solids. In rev-vdW-DF2's tests of this slab with Cl, CO and an adatom, a finer k-mesh than the energies' moved an energy of adsorption by up to 0.01 eV (0.7%), a wider cell (where the site was the same) by 0.010 eV (0.5%), and more held layers by 0.11 eV (5.8%), where the percentages are of those energies' mean size.", "method": "Plane-wave PAW DFT in our DFT code. rev-vdW-DF2 made the structures and vibrations, from starts that learned potentials proposed, and r²SCAN+rVV10, optB88-vdW and RPBE are single points on those structures. optB88-vdW is close kin to rev-vdW-DF2, so their agreement shows little, and RPBE has no dispersion, so it binds large fragments too weakly. A star marks what is adsorbed. Each fragment is alone in its cell on a clean face, where a film that grows is crowded and rough. Energies are electronic, with no zero-point energy unless they say so. The slab is Mo30Si24, with its lowest 21 atoms held, in a cell of 1.01 nm² by 22.5 Å, with a dipole correction. Its k-mesh is 2×2 shifted for structures and 3×3 for energies, which are extrapolated from a Gaussian smearing of 0.2 eV. Each energy had a search for lower electronic states. rev-vdW-DF2's also tested for a magnet, and the other methods have spin only where it found one. Wavenumbers are with the slab held still, so by the reduced mass the stretch of a bond to one of its atoms is too low, by up to about half where that atom is much the lighter. Reactants and products are each at their lowest found, and apart, from runs that aren't among those timed here. Atoms count as bonded within 1.22 times the sum of their covalent radii plus 0.1 Å, and hollows of different stacking aren't told apart.", "search": "The learned potential PET-MAD began 18 scans and 40 guesses with the bonds half made, and refined the lowest, which it also tried at 24 other places. Another learned potential climbed from 32 copies of the lowest tops. DFT tried 3 of the lowest paths, and a lower one may exist. Moves between sites and conformers are taken to be faster than the step. One calculator jumped between all these structures, which is the likely cause of any warning on its trajectory's energy.", "known_errors": ["Against 15 barriers of small molecules on Ru, Rh, Ir and NiAl, derived from measurements (three are those of functionals that match molecular beams, one of them RPBE), the mean absolute error was 0.41 eV (46% of the mean size) in rev-vdW-DF2, 0.50 (55%) in r²SCAN+rVV10, 0.35 (39%) in optB88-vdW and 0.16 (18%) in RPBE. On average rev-vdW-DF2 put the 7 from the gas 0.56 eV (77%) too low, the 5 splittings on the surface 0.29 eV (31%) too low and the 3 recombinations 0.28 eV (22%) too high. In rev-vdW-DF2, 29 differences between them of over 0.2 eV (0.87 on average) were 58% off, and 86% had the right sign. So rev-vdW-DF2 missed our pass mark (0.2 eV and 25%, with differences under 50% off and 85% right in sign). RPBE met it. Trends between faces are barely tested. No measured case had a halogen, a precursor or a large ligand, or was on Mo or a silicide.", "A random 162 steps were searched again on PET-MAD alone, about three times as hard and from another seed. In rev-vdW-DF2 its top was over 0.1 eV lower (about 14% of a typical barrier) in 24, and that much higher in 11. Only 10 of the lower ones were converged saddles that lead to the products, and those were at most 0.5 eV lower.", "As a test of the program alone, VASP made r²SCAN+rVV10 single points on the same structures for 1099 steps of smaller fragments without spin. Its barriers differed from our DFT code's by a mean 0.004 eV (0.6% of their mean size), and by at most 0.03."], "outcome": "The top is a saddle that was converged on DFT's forces, with a negative curvature along its mode. DFT relaxations from its two sides gave the structures before and after it. Those could stop at 0.05 eV/Å, so either may be a shelf and no true minimum.", "top_above_the_reactants_eV": {"rev-vdW-DF2": 0.88, "r²SCAN+rVV10": 0.91, "optB88-vdW": 0.91, "RPBE": 0.91, "range": "0.03 eV, 3% of their mean size (0.03 eV without RPBE)"}, "reaction_energy_eV": {"rev-vdW-DF2": -0.14, "r²SCAN+rVV10": -0.14, "optB88-vdW": -0.15, "RPBE": -0.16, "range": "0.02 eV, 14% of their mean size (0.01 eV without RPBE)", "signs": "agree"}, "rates": {"about": "By transition-state theory, at kT/h over the highest in free energy of the top and the two sides, with no tunnelling, diffusion or count of equivalent paths. Where two fragments meet, a constant is per site, and is to be multiplied by both coverages. The adsorbate's atoms vibrate harmonically on a rigid slab, with imaginary modes and those under 50 cm⁻¹ raised to that, which understates the entropy of what is loosely bound.", "°C": [200, 300, 400], "forward": {"rev-vdW-DF2_zero_point_change_to_the_top_eV": -0.11, "rev-vdW-DF2_prefactor_over_the_top_at_300_°C_per_s": "7.1e+11", "log10_rate_constant_per_s": {"rev-vdW-DF2": [3.6, 5.0, 6.0], "r²SCAN+rVV10": [3.3, 4.8, 5.8], "optB88-vdW": [3.3, 4.8, 5.8], "RPBE": [3.3, 4.8, 5.8], "range": [0.3, 0.2, 0.2], "range_without_RPBE": [0.3, 0.2, 0.2]}}, "backward": {"rev-vdW-DF2_zero_point_change_to_the_top_eV": -0.1, "rev-vdW-DF2_prefactor_over_the_top_at_300_°C_per_s": "4.8e+12", "log10_rate_constant_per_s": {"rev-vdW-DF2": [2.9, 4.6, 5.8], "r²SCAN+rVV10": [2.5, 4.3, 5.5], "optB88-vdW": [2.4, 4.2, 5.5], "RPBE": [2.3, 4.1, 5.4], "range": [0.6, 0.5, 0.4], "range_without_RPBE": [0.5, 0.4, 0.3]}}}, "in_rev-vdW-DF2": {"apart": {"NH3*": "N to 1 Mo", "O*": "O to 2 Mo and 1 Si", "NH2*": "N to 2 Mo", "OH*": "O to 2 Mo"}, "along_the_path": {"before": {"eV_against_the_top_on_the_structures_mesh": -0.57, "parting_N1–H4_Å": 1.04, "forming_H4–O5_Å": 2.26, "bonded": "N to 1 Si; O to 2 Mo and 1 Si"}, "top": {"eV_against_the_top_on_the_structures_mesh": 0.0, "parting_N1–H4_Å": 1.55, "forming_H4–O5_Å": 1.1, "bonded": "N to 1 Si; O to 2 Mo and 1 Si"}, "after": {"eV_against_the_top_on_the_structures_mesh": -0.01, "parting_N1–H4_Å": 1.93, "forming_H4–O5_Å": 1.01, "bonded": "N to 1 Si; O to 2 Mo and 1 Si"}}, "at_the_top": {"bonds_to_the_slab_Å": {"N1–Si(s)": [1.85], "O5–Si(s)": [1.81], "O5–Mo(s)": [2.27, 2.33]}, "own_bonds_Å": {"N1–H2": 1.03, "N1–H3": 1.03, "H4–O5": 1.1}, "bader_charge_e": -1.47, "bader_charges_e": {"N1": -1.4, "H2": 0.37, "H3": 0.36, "H4": 0.58, "O5": -1.38}, "work_function_eV": {"clean": 4.92, "with_it": 4.26}, "d_band_centre_of_the_bonded_atoms_when_clean_eV": -0.32, "largest_move_of_a_slab_atom_Å": 0.13, "wavenumbers_cm-1": "205i 206 264 277 435 465 505 770 830 972 1303 1490 1622 3324 3419", "structure_Å": "N1 0.00 0.00 1.64; H2 0.70 -0.46 2.22; H3 -0.50 0.69 2.21; H4 -0.94 -1.08 1.05; O5 -1.44 -1.72 0.32; Si(s) 0.69 0.66 0.05; Si(s) -2.50 -0.87 -0.87; Mo(s) 0.33 -1.72 -1.09; Mo(s) -1.55 -3.67 -0.95"}}, "run_times": ["a search for a fragment's poses with the learned potential PET-MAD (58 atoms): 68 s on 16 vCPUs (Intel Xeon).", "a search for a step's saddles with the learned potential PET-MAD (59 atoms): 607 s on 16 vCPUs (AMD EPYC).", "rev-vdW-DF2 search for a saddle and its ends in our DFT code, with the learned potential PET-MAD choosing the steps, 2 runs (59 atoms): 178 to 1,096 s each on 16 vCPUs (AMD EPYC, Intel Xeon).", "rev-vdW-DF2 relaxation of a slab in our DFT code (54 atoms): 20 s on 16 vCPUs (AMD EPYC).", "rev-vdW-DF2 single point on a slab in our DFT code, with a search for lower electronic states, 3 runs (54 to 59 atoms): 14 to 483 s each on 16 vCPUs (AMD EPYC, Intel Xeon).", "r²SCAN+rVV10 single point on a slab in our DFT code, with a search for lower electronic states, 2 runs (54 to 59 atoms): 105 to 133 s each on 16 vCPUs (Intel Xeon).", "optB88-vdW single point on a slab in our DFT code, with a search for lower electronic states, 2 runs (54 to 59 atoms): 19 to 27 s each on 16 vCPUs (AMD EPYC).", "RPBE single point on a slab in our DFT code, with a search for lower electronic states, 2 runs (54 to 59 atoms): 16 to 25 s each on 16 vCPUs (AMD EPYC, Intel Xeon).", "searches for saddles and their ends with a learned potential, and not DFT (59 atoms): 25 s on one shared H100.", "rev-vdW-DF2 force constants of an adsorbate by finite differences in our DFT code (59 atoms): 498 s on 16 vCPUs (Intel Xeon)."]}